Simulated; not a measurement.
{"formula": "Hf", "space_group": "P6_3/mmc", "property": "sound speeds, the Debye temperature, and rough estimates of the thermal conductivity", "method": {"name": "Christoffel's equation for sound, starting from the crystal as relaxed in r²SCAN+rVV10", "program": "dft", "run_in": "r²SCAN+rVV10", "by_quantity": ["Debye temperature, longitudinal speed of sound, transverse speed of sound: r²SCAN+rVV10, from the elastic constants"], "in_general": "The elastic constants, from strained cells in the ground state's own method, give the speeds and the Debye temperature. Cahill's model gives the conductivity of a glass, and Slack's formula a rough one for the crystal, with no scattering calculated and the anharmonicity guessed from Poisson's ratio. In our test on 51 measured crystals, with r²SCAN's elastic constants, Slack's was typically off by a factor of 2.6, either way. The ground state's own program gives the stresses. Our own scripts fit the elastic constants to them, and apply the published formulas."}, "structure": {"cell": {"a": 3.186, "c": 5.028}, "sites": [["Hf", "2c", "1/3", "2/3", 0.25]], "relaxed_in": "r²SCAN+rVV10", "starting_structure": "a measured one from the Crystallography Open Database"}, "values": {"longitudinal_sound_speed_of_a_polycrystal_in_km/s": 3.83, "shear_sound_speed_of_a_polycrystal_in_km/s": 2.16, "Debye_mean_of_the_sound_speeds_in_km/s": 2.41, "highest_sound_speed_in_any_direction_in_km/s": 3.94, "lowest_sound_speed_in_any_direction_in_km/s": 2.13, "acoustic_impedance_of_a_polycrystal_in_MRayl": 51.3, "Debye_temperature_from_the_elastic_constants_in_K": 255, "least_lattice_thermal_conductivity_at_300_K_by_Cahill's_model_in_W/(m_K)": 0.55, "lattice_thermal_conductivity_at_300_K_by_Slack's_formula_in_W/(m_K)": null}, "notes_on_the_results": {"notes": ["Sound, from the elastic constants by the DFT code's r²SCAN+rVV10: in a polycrystal 3.83 km/s lengthwise and 2.16 in shear, from a bulk modulus of 113 GPa, a shear modulus of 62.8 GPa and a density of 13.42 g/cm³. Its acoustic impedance is 51.3 MRayl.", "The three waves' speeds in km/s are 3.82, 2.14 and 2.13 along a; 3.94, 2.14 and 2.14 along c. Over all directions they range from 2.13 to 3.94.", "Debye temperature: 255 K, from a mean speed of 2.41 km/s, which is over the single crystal's directions and weights the slowest waves most.", "Cahill's model gives 0.55 W/(m K) at 300 K for the conductivity that its lattice would have as a glass, which is roughly the least that it could have.", "In r²SCAN+rVV10 it is a metal, whose electrons carry and scatter heat, so Slack's estimate is left out."]}, "run_times": {"this_calculation": ["r²SCAN+rVV10 relaxation in a fixed cell for the elastic constants, 4 runs (2 atoms, 10,816 k-points): from 6 s (1 step) to 1.8 min (3 steps) on 16 vCPUs, summing to 2.9 min."]}}